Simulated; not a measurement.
{"formula": "La2Rh4GaP3", "space_group": "P-4m2", "property": "Bader charges", "method": {"name": "r²SCAN, with Bader's analysis of the density", "program": "our DFT code", "known_error": "In our tests on over 100 crystals, our DFT code's and VASP's mean charges of an element differed by 0.01 e in the median, and by about 0.3 e at most, in perchlorates, where our DFT code's match a calculation with all the electrons."}, "notes": ["Sites are numbered by element in the order of the structure's list, and are given only where an element's atoms differ by 0.05 e or more.", "A Bader charge is not an oxidation state: in a salt it's usually smaller, and in an alloy it also counts how the atoms share the space.", "Our own script averages the atoms' charges, and gives any maximum of the density on a bond between two like atoms of a non-metal or metalloid to those atoms.", "Electrons between the atoms, as in an electride, count as an atom's unless the density has a maximum there."], "structure": {"cell": {"a": 4.158, "c": 9.957}, "sites": [["La", "2g", 0, 0.5, 0.253], ["Rh", "1a", 0, 0, 0], ["Rh", "1b", 0.5, 0.5, 0], ["Rh", "2g", 0, 0.5, 0.6296], ["Ga", "1c", 0.5, 0.5, 0.5], ["P", "1d", 0, 0, 0.5], ["P", "2g", 0, 0.5, 0.8673]], "relaxed_in": "r²SCAN", "starting_structure": "a calculated one from the Alexandria database"}, "values": {"mean_charges_e": {"La": 1.58, "Rh": -0.51, "Ga": 0.39, "P": -0.51}, "charges_of_unlike_sites_e": {"Rh1": -0.28, "Rh2": -0.28, "Rh3": -0.73}, "mean_basin_volumes_Å3": {"La": 19.6, "Rh": 17.6, "Ga": 13.1, "P": 16.4}}, "ground_state": {"method": "r²SCAN", "program": "our DFT code", "energy_above_hull_meV_per_atom": 64, "magnetic_order": "none"}, "run_times": {"this_property": ["Our DFT code, r²SCAN single point with Bader charges (10 atoms, 576 k-points): 48 s on 4 vCPUs (AMD EPYC)."]}}